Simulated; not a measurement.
{"formula": "Ag2NiMn2S6", "space_group": "C2/m", "property": "orbital make-up of the electronic states", "method": {"name": "r²SCAN, with Löwdin's projections of the states", "program": "our DFT code", "known_error": "In our tests on 61 crystals, our DFT code and VASP agreed within 0.05 eV on a centre and 1 point on a share nine times in ten, but another choice of orbitals often changes a share by 10 to 60% of itself, and typically moves a centre by 0.1 eV, or by 0.3 for an early metal's d and 0.7 for a metal's p."}, "notes": ["Our DFT code projects the states on free atoms' orbitals, made orthogonal by Löwdin's method, and our own script averages over energy, so counts and shares are approximate.", "A shell's centre is the mean energy of the middle 80% of its filled states, over all its element's atoms, and its marks are the means around their 10% and 90% points. Its count includes its share of the bonds, so a formally empty shell has one too.", "Energies are from the valence-band top, and states are counted down to −12 eV, or −17 for S 3p. A shell may have gaps between its marks, so its centre is a mean and needn't be a level. Weight in a distant band can pull a mark far out, and the centre too.", "The shares of the highest filled and the lowest empty state are means over any states that are degenerate with them. Those within 0.3 eV can differ, since a flatter band nearby can outweigh that state.", "The rest of the states lies in shells that aren't named, such as most elements' outer s, or in no orbital, as between the atoms. Most metals' empty p shells aren't projected on, so their neighbours' counts and shares take in part of that weight.", "The remaining notes are on the crystal's structure and ground state.", "r²SCAN's large moments can open a gap in a chalcogenide or pnictide of Fe, Co or Ni that is really a metal, as FeSe is, though a real gap may also be over twice as wide.", "r²SCAN can choose the wrong magnetic order, or give one to a crystal that really has none."], "values": {"filled_shells": {"Ag 4d": {"electrons_per_atom": 9.8, "centre_eV": -3.78, "lower_mark_eV": -5.1, "upper_mark_eV": -2.6}, "Ni 3d": {"electrons_per_atom": 8.5, "centre_eV": -2.36, "lower_mark_eV": -4.5, "upper_mark_eV": -1.0}, "Mn 3d": {"electrons_per_atom": 5.2, "centre_eV": -3.56, "lower_mark_eV": -5.2, "upper_mark_eV": -1.9}, "S 3p": {"electrons_per_atom": 4.7, "centre_eV": -3.36, "lower_mark_eV": -5.8, "upper_mark_eV": -1.0}}, "shares_within_0.3_eV_of_the_valence_band_top_percent": {"S 3p": 66, "Ni 3d": 18, "Mn 3d": 8, "Ag 4d": 3, "the rest": 6}, "shares_within_0.3_eV_of_the_conduction_band_bottom_percent": {"S 3p": 44, "Mn 3d": 43, "Ni 3d": 3, "Ag 4d": 1, "the rest": 9}, "shares_of_the_highest_filled_state_percent": {"S 3p": 71, "Ni 3d": 20, "Mn 3d": 4, "Ag 4d": 1, "the rest": 4}, "shares_of_the_lowest_empty_state_percent": {"S 3p": 42, "Mn 3d": 41, "Ni 3d": 3, "Ag 4d": 1, "the rest": 12}}, "structure": {"cell": {"a": 5.944, "b": 10.318, "c": 7.757, "beta": 113.48}, "sites": [["Ag", "4g", 0, 0.183, 0], ["Ni", "2c", 0, 0, 0.5], ["Mn", "4h", 0, 0.3411, 0.5], ["S", "4i", 0.4374, 0, 0.6836], ["S", "8j", 0.0755, 0.1695, 0.3232]], "relaxed_in": "r²SCAN", "starting_structure": "a calculated one from the Alexandria database"}, "ground_state": {"method": "r²SCAN", "program": "our DFT code", "energy_above_hull_meV_per_atom": 39, "magnetic_order": "antiferromagnetic"}, "repeats": [{"of": "the analysis of the shells", "report": ["Our own script projected VASP's r²SCAN states of our DFT code's structure on free atoms' orbitals, made orthogonal by Löwdin's method, so counts and shares are approximate.", "Filled states per atom, of the shells that this analysis covers, with their centre, and in brackets their mean energies around the 10% and the 90% mark: Ag 4d, 9.8 electrons at −3.77 eV (−5.10 to −2.58); Ni 3d, 8.5 electrons at −2.36 eV (−4.49 to −1.02); Mn 3d, 5.2 electrons at −3.55 eV (−5.20 to −1.85); S 3p, 4.7 electrons at −3.36 eV (−5.78 to −0.99).", "Energies are from the valence-band top, and states are counted down to −12 eV, or −17 for S 3p. A shell may have gaps between its marks, and a little weight in a distant band can pull either one far out."]}, {"of": "the analysis of the band edges", "report": ["Our own script projected VASP's r²SCAN states of our DFT code's structure on free atoms' orbitals, made orthogonal by Löwdin's method, so counts and shares are approximate.", "States within 0.3 eV of the valence-band top: 66% S 3p, 17% Ni 3d, 8% Mn 3d, 3% Ag 4d and 6% in other orbitals. The highest filled state itself is 71% S 3p, 20% Ni 3d, 4% Mn 3d, 1% Ag 4d and 4% in other orbitals.", "States within 0.3 eV of the conduction-band bottom: 44% S 3p, 43% Mn 3d, 3% Ni 3d, 1% Ag 4d and 9% in other orbitals. The lowest empty state itself is 43% S 3p, 40% Mn 3d, 3% Ni 3d, 1% Ag 4d and 12% in other orbitals.", "The analysis covers only Ag 4d, Ni 3d, Mn 3d and S 3p, so any other shell, such as the s of Ag, Ni and Mn, counts among the other orbitals, however large its part."]}], "run_times": {"this_property": ["Our DFT code, r²SCAN single point with density of states (22 atoms, 80 k-points, 490-point k-mesh for the density of states, spin-polarised): 2.2 min on 16 vCPUs (AMD EPYC)."]}}